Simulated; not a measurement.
{"formula": "Np(HPO3)2", "space_group": "C2/m", "property": "a calculation that gave no result", "of": {"calculation": "the peeling of one layer"}, "method": {"name": "the peeling of one layer, for the crystal as relaxed in r²SCAN+rVV10", "program": "The DFT code for the ground state"}, "notes": ["The remaining notes are on the crystal's structure and ground state.", "A partly filled 5f shell has several states in r²SCAN, and a calculation can end in one that is up to 0.1 eV per atom above the lowest, with another gap and another ranking of the magnetic orders. An order of the 5f electrons can distort a crystal far more here than it really does: in our tests it strained a cubic one by 3.5%.", "The ground state's moments on neptunium are the spins alone, without the orbital moments that spin–orbit coupling brings. The real moments on neptunium, and their order, may be quite different, or they may vanish.", "r²SCAN puts the filled 5f levels of neptunium too high and the empty ones too low, so the real gap may be much wider than r²SCAN's, as it was by 1.5 to 2 eV in our tests of three dioxides.", "r²SCAN+rVV10 can choose the wrong magnetic order, or give one to a crystal that really has none."], "structure": {"cell": {"a": 9.922, "b": 5.728, "c": 5.207, "beta": 90.91}, "sites": [["Np", "2a", 0, 0, 0], ["H", "4i", 0.3427, 0, 0.5911], ["P", "4i", 0.3324, 0, 0.323], ["O", "4i", 0.1821, 0, 0.255], ["O", "8j", 0.098, 0.2794, 0.7712]], "relaxed_in": "r²SCAN+rVV10", "starting_structure": "a calculated one, made by putting other elements into a structure from the Materials Project or the Crystallography Open Database and relaxing it with the learned potential PET-OMat"}, "ground_state": {"method": "r²SCAN+rVV10", "program": "dft", "energy_above_hull_meV_per_atom": 55, "magnetic_order": "antiferromagnetic"}, "notes_on_the_results": {"notes": ["One of the crystal's layers was to be taken out into vacuum, but on the k-points that this needs, the crystal's electrons seem to have settled in another state than in its relaxation.", "The remaining notes are on the crystal's structure and ground state.", "The crystal's relaxation began in space group P-3m1 with 11 atoms in the primitive cell, and didn't keep that symmetry."]}, "run_times": {"this_calculation": ["r²SCAN+rVV10 single point, 2 runs (22 atoms, 72 k-points, spin-polarised): 2.5 to 2.6 min each on 16 vCPUs (Intel Xeon)."]}}